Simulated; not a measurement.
{"formula": "Sc6P5Cl", "space_group": "C2/m", "property": "orbital make-up of the electronic states", "method": {"name": "r²SCAN, with Löwdin's projections of the states", "program": "our DFT code", "known_error": "In our tests on 61 crystals, our DFT code and VASP agreed within 0.05 eV on a centre and 1 point on a share nine times in ten, but another choice of orbitals often changes a share by 10 to 60% of itself, and typically moves a centre by 0.1 eV, or by 0.3 for an early metal's d and 0.7 for a metal's p."}, "notes": ["Our DFT code projects the states on free atoms' orbitals, made orthogonal by Löwdin's method, and our own script averages over energy, so counts and shares are approximate.", "A shell's centre is the mean energy of the middle 80% of its filled states, over all its element's atoms, and its marks are the means around their 10% and 90% points. Its count includes its share of the bonds, so a formally empty shell has one too.", "Energies are from the Fermi level, and states are counted down to −17 eV. A shell may have gaps between its marks, so its centre is a mean and needn't be a level. Weight in a distant band can pull a mark far out, and the centre too.", "Densities of states are of both spins, and are converged to about 5%, except beside narrow peaks and in dips. Those at the Fermi level are averaged over about 0.1 eV, so beside a steep edge they take in its tail.", "The rest of the states lies in shells that aren't named, such as most elements' outer s, or in no orbital, as between the atoms. Most metals' empty p shells aren't projected on, so their neighbours' counts and shares take in part of that weight.", "The d shell of Sc is wide enough to take in part of the neighbours' states, so its weight in the filled states and at the Fermi level can be too high."], "structure": {"cell": {"a": 6.528, "b": 11.286, "c": 6.514, "beta": 109.48}, "sites": [["Sc", "4i", 0.2351, 0, 0.759], ["Sc", "8j", 0.2369, 0.176, 0.2402], ["P", "2a", 0, 0, 0], ["P", "4g", 0, 0.339, 0], ["P", "4h", 0, 0.1674, 0.5], ["Cl", "2d", 0, 0.5, 0.5]], "relaxed_in": "r²SCAN", "starting_structure": "a calculated one from the Alexandria database"}, "values": {"filled_shells": {"Sc 3d": {"electrons_per_atom": 1.8, "centre_eV": -3.19, "lower_mark_eV": -8.2, "upper_mark_eV": -0.6}, "P 3p": {"electrons_per_atom": 4.1, "centre_eV": -3.36, "lower_mark_eV": -4.8, "upper_mark_eV": -2.2}, "Cl 3p": {"electrons_per_atom": 5.4, "centre_eV": -7.18, "lower_mark_eV": -7.3, "upper_mark_eV": -5.8}}, "states_at_the_fermi_level_per_eV_per_atom": 0.3, "mean_states_per_eV_per_atom_in_ranges_from_the_fermi_level": {"−1.5 to 0 eV": 0.12, "−0.3 to 0 eV": 0.25, "0 to 0.3 eV": 0.37, "0 to 1.5 eV": 0.63}, "shares_at_the_fermi_level_percent": {"Sc 3d": 84, "P 3p": 8, "Cl 3p": 1, "the rest": 6}, "states_at_the_fermi_level_per_eV_per_atom_of_its_element": {"Sc 3d": 0.51, "P 3p": 0.058, "Cl 3p": 0.042}}, "ground_state": {"method": "r²SCAN", "program": "our DFT code", "energy_above_hull_meV_per_atom": 0, "magnetic_order": "none"}, "notes_on_the_results": {"notes": ["Within 1.5 eV of the Fermi level the density of states, per eV and atom and averaged over about 0.1 eV, is highest (1.06) at the upper end of that range. Within 1.5 eV of the Fermi level it is lowest (0.032) at −1.20 eV."]}, "run_times": {"this_property": ["Our DFT code, r²SCAN single point with density of states (12 atoms, 294 k-points, 1,584-point k-mesh for the density of states): 28 s on 16 vCPUs (AMD EPYC)."]}}